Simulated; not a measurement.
{"what": "The least recoil energy that knocks AlBr off a surface, as in sputtering and in the ion step of plasma atomic layer etching", "surface": "bare α-Al₂O₃(0001), then modified (O replaced by 2 Br: 7 in the cell, or 5.1 per nm²)", "kick": "It's given to the group AlBr, led by its Al, with ligands that it shared with its neighbours, along the outward normal. All its atoms get the same velocity, whereas a real collision usually hits one. Of a recoil of the Al alone, only 25% would be the motion of the group as a whole, so its threshold could be quite different.", "series": "Other records change the material, its ending, the modifier, its coverage, the kicked atoms or the angle.", "method": "Born–Oppenheimer molecular dynamics in plane-wave PAW DFT, with r²SCAN in VASP, a cutoff of 400 eV and no dipole correction. It has Γ alone, Gaussian smearing of 0.08 eV, whose free energy it follows, and the PAW files Al, Br and O.", "search": "The kicked atoms are given one common velocity, and the rest start still, at 0 K. Velocity Verlet moves them on VASP's forces, with no thermostat and a time step that keeps each move under about 0.1 Å. As bonds stretch, the electrons are solved again from spin-polarised starts, and a lower state is taken. A trial near the threshold then goes back to about where that state became the lower. The energy that it still gains is added to the outward motion of the kicked atoms and their ligands. A trial ends once the leading atom has turned back, or has come clear, with whatever it carries, by 2.5 Å more than the covalent radii's sum and at least 4 Å, or by 0.8 Å less once it's over the whole slab and pulled by under 0.2 eV/Å. One that does neither in 1.6 ps or 700 steps, or that nears the slab's next image, counts as not leaving. One that is clear counts as leaving if it has energy to spare. That is its kinetic energy along the normal, less the binding that remains and the numerical drift of the total energy, of which a hot molecule, or one with atoms that weren't kicked, is charged only its rise's share. The binding comes from the slab and the fragment calculated apart, each neutral and as it stands. Kicks are tried until one that takes it off and one that doesn't lie within 6%. That assumes that a stronger kick never does less, which can fail where the atom runs into others or can take them with it.", "limits": "This is one site and one direction, and counts only the first flight. What leaves is taken to be neutral, and the electrons stay in their lowest state that was found. Their total spin is free to change, which a real flight may be too quick for, and would then cost more. There are no vibrations, which would spread the threshold, and no spin–orbit coupling, which would lower it for a heavy open-shell atom. It isn't the ion energy at which sputtering begins, since an ion passes on only part of its energy, and that has to be turned outwards.", "check_against_measurements": "Three thresholds in r²SCAN were checked against electron-beam damage. A threshold's largest part is the energy to free an atom, which was checked by 24 elements' cohesive energies, without zero-point or spin–orbit terms. In r²SCAN those are a mean of 0.36 eV (6%) off, and the differences between elements 0.51 eV (25%), of which 94% have the right sign. The three thresholds meet the marks that were set beforehand, and those differences miss theirs, of 20%. Neither check has a surface of this sort, so it's unchecked.", "slab": "Al₅₆Br₁₄O₇₇, over 137 Å². The slab was cut from the bulk crystal, with 4 Al–O₃–Al layers, of which the lowest is held. Its back is bare and relaxed. The modified layer is the lowest, in r²SCAN+rVV10 in our DFT code, of those that learned potentials proposed after 57,783 trial structures. A plasma leaves a layer that is less ordered, and often thicker. Its lattice is r²SCAN+rVV10's, from our DFT code. Its free atoms were relaxed in r²SCAN in VASP, to a largest force of 0.02 eV/Å.", "threshold_in_r²SCAN": {"no_threshold": "The search was stopped unfinished, for want of computing time. A kick of 50.87 eV took the Al off, as AlBr. One of 40.86 eV didn't."}, "doubts": ["Some of these results are doubtful; see the notes after them."], "the_kicked_atoms": {"about": "In r²SCAN, before the kick. Bonds are judged by distance, up to 1.25 times the covalent radii's sum, but none is counted between a compound's cations, and only one for an H on a non-metal. Bader's charges scatter by about 0.1 e between like atoms.", "kicked_mass_Da": 106.9, "depth_of_the_Al_under_the_highest_atom_Å": 7.03, "bonds_to_the_rest_Å": {"Al–O": [1.77, 1.87, 1.92, 1.96, 2.02], "Br–Al": [2.48]}, "bonds_within_the_group_Å": {"Al–Br": [2.48]}, "in_the_way": "Going straight, a kicked Al would pass 1.66 Å from O 115. They're 1.87 Å apart at rest, and their covalent radii sum to 1.87. So it probably has to squeeze past, and the threshold may not be a measure of its bonds alone.", "Bader_charges_e": {"the_kicked_Al": 2.48, "the_whole_group": 1.7, "mean_of_the_atoms_that_hold_it": {"Al": 2.48, "O": -1.67}}, "the_slab's_gap_on_these_k_points_eV": 3.48}, "frozen_removal_energy": {"about": "The energy to take the kicked atoms far away with every atom frozen, theirs and the slab's, as single points on the r²SCAN structure. The slab and the free atoms are each neutral, and each the lowest that a few starting spins led to. The other methods start from r²SCAN's electronic states, and only rVV10 has long-range dispersion. Nothing relaxes, so it's more than a desorption energy.", "eV": {"r²SCAN": 11.84, "r²SCAN+rVV10": 12.3, "PBEsol": 11.36, "RPBE": 9.38, "HSE06": 11.8}, "the_methods": "agree that it costs energy", "spread_eV": 2.92, "spread_%_of_r²SCAN's": 24.7, "moments_in_r²SCAN_μB": {"free AlBr": 0, "the slab that is left": 1.99}}, "trials_in_r²SCAN": [{"kick_eV": 16.87, "outcome": "the Al turned back", "after_fs": 392, "steps_calculated": 148, "highest_rise_of_the_group's_centre_Å": 5.99, "drift_of_the_total_energy_%_of_the_kick": 3.2}, {"kick_eV": 21.09, "outcome": "the Al turned back", "kicked_atoms_that_tore_off_the_Al": ["Br"], "others_that_flew_clear_and_were_taken_out": ["Br, with 1.17 eV along the normal"], "after_fs": 409, "steps_calculated": 172, "highest_rise_of_the_group's_centre_Å": 6.85, "gained_by_changes_of_spin_state_eV": 0.03, "drift_of_the_total_energy_%_of_the_kick": 2.1}, {"kick_eV": 26.36, "outcome": "the Al turned back", "kicked_atoms_that_tore_off_the_Al": ["Br"], "others_that_flew_clear_and_were_taken_out": ["Br, with 6.47 eV along the normal"], "after_fs": 461, "steps_calculated": 199, "highest_rise_of_the_group's_centre_Å": 6.49, "gained_by_changes_of_spin_state_eV": 0.02, "drift_of_the_total_energy_%_of_the_kick": 2.5}, {"kick_eV": 40.86, "outcome": "the Al turned back", "kicked_atoms_that_tore_off_the_Al": ["Br"], "others_that_flew_clear_and_were_taken_out": ["Br, with 18.03 eV along the normal"], "after_fs": 391, "steps_calculated": 198, "highest_rise_of_the_group's_centre_Å": 6.91, "gained_by_changes_of_spin_state_eV": 0.03, "drift_of_the_total_energy_%_of_the_kick": 1.4}, {"kick_eV": 50.87, "outcome": "AlBr leaves", "after_fs": 112, "steps_calculated": 108, "highest_rise_of_the_group's_centre_Å": 9.13, "kinetic_energy_along_the_normal_eV": 30.3, "binding_that_remains_eV": 0.31, "spare_eV": 29.72, "gained_by_changes_of_spin_state_eV": 0.03, "drift_of_the_total_energy_%_of_the_kick": 0.6}, {"kick_eV": 63.33, "outcome": "AlBr leaves", "after_fs": 90, "steps_calculated": 99, "highest_rise_of_the_group's_centre_Å": 8.66, "kinetic_energy_along_the_normal_eV": 45.55, "binding_that_remains_eV": 0.25, "spare_eV": 45.06, "gained_by_changes_of_spin_state_eV": 0.01, "drift_of_the_total_energy_%_of_the_kick": 0.4}], "the_slowest_flight_that_left": {"about": "In r²SCAN, after the kick of 50.87 eV. The rise, the kinetic energy and the pull are along the normal, for the centre of mass of the kicked atoms with any ligands that hung on them, less any that have broken away. Their moment is that within the PAW spheres, which hold only part of it.", "columns": ["fs", "rise_Å", "kinetic_energy_eV", "the_cell's_potential_energy_eV", "pull_back_eV_per_Å", "moment_μB"], "rows": [[5.65, 0.54, 48.86, 1.91, 5.41, 0.0], [11.35, 1.07, 46.45, 3.62, 3.63, 0.0], [16.18, 1.5, 44.95, 4.57, 3.42, 0.0], [22.07, 2.03, 43.13, 5.67, 3.36, 0.0], [28.08, 2.55, 41.5, 6.55, 2.86, 0.0], [34.15, 3.08, 40.06, 7.44, 2.74, 0.0], [39.26, 3.51, 38.84, 8.53, 2.94, 0.0], [45.42, 4.02, 37.28, 10.06, 3.12, 0.0], [51.66, 4.52, 35.73, 11.17, 2.95, 0.0], [57.99, 5.03, 34.39, 11.99, 2.33, 0.0], [64.42, 5.53, 33.33, 12.9, 1.95, 0.0], [70.95, 6.03, 32.74, 13.07, 0.94, 0.43], [77.58, 6.54, 32.2, 12.84, 1.19, 0.44], [84.3, 7.05, 31.57, 14.05, 1.21, 0.42], [91.13, 7.57, 31.01, 15.21, 0.94, 0.35], [98.07, 8.08, 30.63, 14.61, 0.57, 0.25], [103.92, 8.52, 30.44, 15.31, 0.33, 0.17], [111.02, 9.04, 30.31, 15.68, 0.17, 0.1]], "hardest_pull_eV_per_Å": 5.41, "at_a_rise_of_Å": 0.54, "as_AlBr_comes_clear": {"angle_from_the_normal_deg": 9, "kinetic_energy_of_its_sideways_motion_eV": 0.82, "kinetic_energy_of_its_rotation_and_vibration_eV": 0.56, "kinetic_energy_of_the_slab_eV": 3.91, "largest_move_of_an_atom_of_the_slab_Å": 1.2}}, "tests_of_the_method": {"The frozen removal energy in r²SCAN on a shifted 2×2 mesh": {"eV": 11.84, "difference_eV": 0.01, "difference_%": 0.1}}, "structure": {"about": "In Å, with atoms counted from 0.", "cell": [[12.576, 0.0, 0.0], [-6.288, 10.891, 0.0], [0.0, 0.0, 26.8]], "symbols": ["Al", "Al", "Al", "Al", "Al", "Al", "Al", "O", "O", "O", "O", "O", "O", "O", "O", "O", "O", "O", "O", "O", "O", "O", "O", "O", "O", "O", "O", "O", "Al", "Al", "Al", "Al", "Al", "Al", "Al", "Al", "Al", "Al", "Al", "Al", "Al", "Al", "O", "O", "O", "O", "O", "O", "O", "O", "O", "O", "O", "O", "O", "O", "O", "O", "O", "O", "O", "O", "O", "Al", "Al", "Al", "Al", "Al", "Al", "Al", "Al", "Al", "Al", "Al", "Al", "Al", "Al", "O", "O", "O", "O", "O", "O", "O", "O", "O", "O", "O", "O", "O", "O", "O", "O", "O", "O", "O", "O", "O", "Al", "Al", "Al", "Al", "Al", "Al", "Al", "Al", "Al", "Al", "Al", "Al", "Al", "Al", "O", "O", "O", "O", "O", "O", "O", "O", "O", "O", "O", "O", "Al", "Al", "Al", "Al", "Al", "Al", "Al", "O", "O", "Br", "Br", "Br", "Br", "Br", "Br", "Br", "Br", "Br", "Br", "Br", "Br", "Br", "Br"], "positions": [[0.001, 0.0, 2.0], [-0.897, 4.668, 2.0], [-1.796, 9.335, 2.0], [3.594, 3.112, 2.0], [2.696, 7.78, 2.0], [8.085, 1.556, 2.0], [7.187, 6.224, 2.0], [-3.37, 9.925, 2.137], [2.019, 3.702, 2.137], [1.121, 8.369, 2.137], [6.511, 2.146, 2.137], [5.612, 6.814, 2.137], [11.002, 0.59, 2.137], [-2.472, 5.258, 2.137], [3.871, 1.453, 2.137], [2.972, 6.121, 2.137], [2.074, 10.788, 2.137], [7.464, 4.565, 2.137], [6.565, 9.233, 2.137], [-0.621, 3.009, 2.137], [-1.519, 7.677, 2.137], [1.299, 1.069, 2.137], [0.401, 5.737, 2.137], [-0.498, 10.404, 2.137], [4.892, 4.181, 2.137], [3.994, 8.848, 2.137], [9.383, 2.625, 2.137], [-4.091, 7.293, 2.137], [0.899, 2.594, 3.002], [0.001, 7.261, 3.002], [5.39, 1.038, 3.002], [4.492, 5.705, 3.002], [3.594, 10.373, 3.002], [8.984, 4.149, 3.002], [-4.49, 8.817, 3.002], [2.708, 0.512, 3.28], [1.81, 5.206, 3.287], [0.901, 9.834, 3.292], [6.277, 3.639, 3.271], [5.372, 8.284, 3.298], [10.781, 2.076, 3.11], [-2.694, 6.755, 3.277], [0.624, 4.048, 4.249], [-0.318, 8.72, 4.248], [5.106, 2.478, 4.268], [4.211, 7.147, 4.306], [9.674, 1.042, 4.347], [8.694, 5.575, 4.293], [-4.765, 10.278, 4.275], [-0.318, 1.633, 4.355], [-1.14, 6.288, 4.25], [4.271, 0.065, 4.276], [3.395, 4.701, 4.25], [2.508, 9.46, 4.296], [7.87, 3.189, 4.256], [6.973, 7.841, 4.309], [2.263, 2.094, 4.284], [1.404, 6.8, 4.29], [6.804, 0.541, 4.267], [5.901, 5.22, 4.295], [5.015, 9.919, 4.232], [10.444, 3.546, 4.332], [-3.106, 8.33, 4.292], [0.037, -0.065, 5.162], [-0.842, 4.744, 5.17], [-1.815, 9.344, 5.174], [3.616, 3.109, 5.156], [2.721, 7.764, 5.415], [8.019, 1.565, 5.14], [7.146, 6.229, 5.211], [1.0, 2.597, 5.643], [0.052, 7.337, 5.603], [5.344, 1.023, 5.628], [4.485, 5.697, 5.635], [3.609, 10.278, 5.629], [8.872, 4.192, 5.64], [-4.483, 8.801, 5.64], [-0.561, 3.266, 6.373], [-1.506, 7.904, 6.455], [3.83, 1.652, 6.439], [2.983, 6.247, 6.456], [8.471, 0.137, 6.522], [7.426, 4.805, 6.545], [6.554, 9.462, 6.444], [1.054, 0.995, 6.535], [0.189, 5.694, 6.424], [-0.705, 10.269, 6.438], [4.731, 4.059, 6.49], [3.893, 8.763, 6.453], [9.176, 2.519, 6.382], [8.309, 7.128, 6.503], [-3.205, 9.782, 6.503], [2.26, 3.61, 6.419], [1.273, 8.361, 6.404], [6.709, 2.029, 6.388], [5.763, 6.692, 6.551], [11.2, 0.488, 6.399], [-2.309, 5.059, 6.392], [2.674, 0.551, 7.626], [1.789, 5.194, 7.178], [0.895, 9.893, 7.262], [6.28, 3.549, 7.434], [5.342, 8.373, 7.413], [10.795, 2.103, 5.722], [-2.606, 6.684, 7.186], [-0.035, 0.007, 7.715], [-0.87, 4.549, 7.85], [-1.856, 9.303, 7.788], [3.677, 3.03, 7.731], [5.59, 10.438, 13.559], [8.084, 1.585, 7.71], [7.126, 6.27, 7.852], [2.408, 2.097, 8.618], [6.985, 0.412, 8.462], [5.133, 9.898, 8.672], [-2.999, 8.103, 8.646], [-4.828, 10.47, 8.617], [0.782, 4.522, 8.518], [5.185, 2.565, 8.548], [8.447, 5.81, 9.109], [3.241, 4.473, 8.812], [7.735, 3.077, 8.543], [6.69, 7.838, 8.575], [-1.653, 5.972, 8.543], [1.806, 3.491, 9.516], [-2.66, 6.639, 9.842], [5.459, 0.953, 9.254], [4.546, 5.272, 9.68], [4.585, 9.855, 10.345], [7.678, 4.333, 9.736], [-4.587, 8.845, 9.21], [6.104, 5.024, 8.825], [-2.15, 10.85, 8.593], [5.413, 0.971, 11.508], [1.473, 3.567, 11.717], [-4.318, 3.793, 11.811], [4.857, 4.935, 11.859], [6.268, 11.313, 11.421], [-1.458, 6.241, 11.711], [3.994, 11.707, 14.484], [2.642, 10.889, 10.755], [4.692, 13.454, 9.105], [-4.252, 8.306, 11.41], [7.368, 9.914, 14.822], [0.06, 8.563, 9.186], [4.715, 8.488, 12.463], [3.603, 7.445, 9.366]], "held_atoms": [0, 1, 2, 3, 4, 5, 6, 7, 8, 9, 10, 11, 12, 13, 14, 15, 16, 17, 18, 19, 20, 21, 22, 23, 24, 25, 26, 27, 28, 29, 30, 31, 32, 33, 34], "kicked_atoms": [107, 144], "direction_of_the_kick": [0, 0, 1], "moves_of_over_0.2_Å_by_the_end_of_the_trial_at_50.87_eV": {"Al 98": [-0.16, -0.05, -0.39], "Al 100": [-0.01, 0.0, -0.3], "Al 104": [0.23, 0.11, -0.05], "Al 107": [0.63, 0.77, 8.18], "Al 108": [0.04, -0.22, 0.08], "O 112": [0.07, -0.19, 0.02], "O 113": [0.23, -0.34, 0.06], "O 115": [-0.15, -0.23, 0.22], "O 118": [0.1, -0.45, -0.08], "O 120": [0.04, -0.18, 0.08], "O 123": [0.22, -0.08, 0.02], "Al 125": [0.08, -0.3, -0.16], "Al 126": [0.14, -0.49, -0.01], "Al 130": [0.26, 0.02, 0.23], "O 132": [0.24, -0.66, 0.97], "Br 133": [0.0, -0.04, 0.52], "Br 138": [-0.27, -0.45, 0.19], "Br 142": [0.0, 0.34, 0.54], "Br 144": [-0.61, 0.8, 9.45]}}, "notes_on_the_results": {"doubts": ["A kick of 21.09 eV already tears Br off the Al, which stays. So the kick that the Al needs doesn't show how strongly it's held."]}, "run_times": ["r²SCAN relaxation in VASP (147 atoms): 1,116 s on 32 vCPUs (AMD EPYC).", "single point in VASP (r²SCAN), 6 runs (145 to 147 atoms): 100 to 1,520 s each on 32 vCPUs (AMD EPYC, Intel Xeon).", "single points of a free atom or molecule in VASP, in several spin states (r²SCAN), 3 runs (2 atoms): 46 to 68 s each on 16 vCPUs (AMD EPYC, Intel Xeon).", "a leg of a r²SCAN trajectory in VASP, 32 runs (147 atoms): 903 to 6,997 s each on 32 vCPUs (AMD EPYC, Intel Xeon).", "single points in VASP (r²SCAN, r²SCAN+rVV10, PBEsol, RPBE), 2 runs (145 to 147 atoms): 318 to 856 s each on 32 vCPUs (AMD EPYC).", "single points of a free atom or molecule in VASP, in several spin states (r²SCAN, r²SCAN+rVV10, PBEsol, RPBE) (2 atoms): 106 s on 16 vCPUs (AMD EPYC).", "r²SCAN single point in VASP, with Bader's charges by critic2 (147 atoms): 319 s on 32 vCPUs (AMD EPYC).", "single points in VASP (r²SCAN, HSE06), 2 runs (145 to 147 atoms): 974 to 2,464 s each on 32 vCPUs (Intel Xeon).", "single points of a free atom or molecule in VASP, in several spin states (r²SCAN, HSE06) (2 atoms): 71 s on 16 vCPUs (AMD EPYC)."]}